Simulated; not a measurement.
{"formula": "MgSc2HfS6", "space_group": "R3", "property": "effective masses", "method": {"name": "r²SCAN without spin–orbit coupling or phonons, as the bare bands' conductivity masses, averaged over each edge's carriers at 300 K", "program": "The DFT code and BoltzTraP2 26.3.1", "known_error": "In our tests against HSE06 with spin–orbit coupling, r²SCAN's mean masses were 8% off for the electrons of 12 semiconductors and 13% off for the holes of nine, which were mostly too light."}, "notes": ["A carrier's mass is the harmonic mean over directions.", "The distance to the next band is the least at one k-point, among the states within 0.1 eV of the edge.", "Coordinates of k are in the reciprocal axes of the conventional cell.", "The remaining notes are on the crystal's structure and ground state.", "The gap in r²SCAN is typically 20 to 30% too narrow, by our tests."], "values": {"electron_mass_mₑ": 1.4, "electron_masses_by_direction_mₑ": {"in the ab plane": 1.1, "along c": 3.1}, "electron_density_of_states_mass_mₑ": 4.2, "effective_density_of_conduction_states_at_300_K_per_cm3": 2.1e+20, "conduction_bottom_at": "zone-boundary point k = (0, 0.5, 1)", "distance_to_the_next_conduction_band_eV": 0.05, "hole_mass_mₑ": 0.78, "hole_masses_by_direction_mₑ": {"in the ab plane": 1.1, "along c": 0.48}, "hole_density_of_states_mass_mₑ": 0.85, "effective_density_of_valence_states_at_300_K_per_cm3": 2e+19, "valence_top_at": "Γ", "distance_to_the_next_valence_band_eV": 0.01}, "structure": {"cell": {"a": 6.434, "c": 17.585}, "sites": [["Mg", "3a", 0, 0, 0], ["Sc", "3a", 0, 0, 0.195], ["Sc", "3a", 0, 0, 0.6977], ["Hf", "3a", 0, 0, 0.5061], ["S", "9b", 0.009, 0.3179, 0.1008], ["S", "9b", 0.0296, 0.6725, 0.2673]], "relaxed_in": "r²SCAN", "starting_structure": "a calculated one from the Alexandria database"}, "ground_state": {"method": "r²SCAN", "program": "dft", "energy_above_hull_meV_per_atom": 51, "magnetic_order": "none"}, "run_times": {"this_property": ["r²SCAN single point with band energies, 2 runs (10 atoms, 4×4×4 k-mesh): 10 s (bands at 15 k-points) and 17 s (bands at 56 k-points) on 4 vCPUs (AMD EPYC).", "r²SCAN single point with band energies, 4 runs (10 atoms, 4×4×4 k-mesh): from 16 s (bands at 297 k-points) to 27 s (bands at 260 k-points) on 16 vCPUs (AMD EPYC), summing to 77 s.", "BoltzTraP2, band interpolation and Boltzmann transport (10 atoms, 5 bands, 588 irreducible k-points): 30 s on 4 vCPUs (AMD EPYC).", "Together these used 24 vCPU-minutes."]}}